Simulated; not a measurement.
{"formula": "Cs2Au2TiTe4", "space_group": "C222", "property": "refractive index and optical absorption", "method": {"name": "r²SCAN+rVV10 by independent particles, moved to HSE06's gap, without excitons, local fields, phonons or spin–orbit coupling", "program": "dft", "known_error": "In our tests on 54 crystals with direct gaps over 1.2 eV, it missed the refractive index measured below the gap by 3% on average, while Abbe numbers were about a quarter too high, and absorption near the edge was often only half the measured."}, "notes": ["If p, d or f levels of Au and Te form a band edge, spin–orbit coupling mixes them, which can brighten a weak or forbidden transition, though not one that parity forbids, and can shrink the spread between polarisations.", "The onsets share the error of HSE06's gap. In our tests on 150 semiconductors to which it gave 1 to 4 eV, HSE06 missed the measured gap by 0.3 eV on average, and was up to about 1 eV too narrow in ionic ones.", "Coordinates of k are in the reciprocal axes of the conventional cell.", "The remaining notes are on the crystal's structure and ground state.", "Without spin–orbit coupling, a narrow gap in r²SCAN+rVV10 of a compound of Sb, Te, Hg or Tl can be too wide as well as too narrow."], "caution": "Some of these results are doubtful; see the notes after them.", "values": {"refractive_index_at_long_wavelengths": 2.78, "electronic_permittivity": 7.71, "refractive_index_at_589_nm": 3.81, "refractive_index_at_589_nm_by_polarisation": {"along a": 3.73, "along b": 4.03, "along c": 3.68}, "birefringence_at_long_wavelengths": 0.138, "birefringence_at_589_nm": 0.348, "abbe_number": null, "onset_of_direct_absorption_at_1_per_μm_eV": 1.92, "onset_above_band_gap_eV": 0.59, "onset_of_direct_absorption_at_10_per_μm_eV": 2.1, "direct_absorption_at_589_nm_per_μm": 10, "efficiency_of_an_ideal_solar_cell_0.5_μm_thick_by_direct_absorption_percent": 15.5}, "structure": {"cell": {"a": 6.373, "b": 15.081, "c": 6.364}, "sites": [["Cs", "4k", 0.25, 0.25, 0.2618], ["Au", "2a", 0, 0, 0], ["Au", "2c", 0.5, 0, 0.5], ["Ti", "2b", 0, 0.5, 0], ["Te", "8l", 0.238, 0.396, 0.7633]], "relaxed_in": "r²SCAN+rVV10", "starting_structure": "a calculated one from the Open Quantum Materials Database"}, "ground_state": {"method": "r²SCAN+rVV10", "program": "dft", "energy_above_hull_meV_per_atom": 0, "magnetic_order": "none"}, "notes_on_the_results": {"notes": ["Every transition is moved up by 0.48 eV, which makes the least direct gap 1.89 eV, as in HSE06. The band gap in HSE06 is 1.33 eV, and without phonons nothing is absorbed between the two.", "The transition across r²SCAN+rVV10's least direct gap, at the zone-boundary point k = (0, 1, 0), is weak: its Kane energy 2|p|²/m is 0.71 eV, as a mean over polarisations (2.1 along a, 0.00 along b and 0.00 along c). The first transition at that point whose mean Kane energy is 1 eV or more lies 1.57 eV higher.", "Some polarisation reaches 1 per μm at 1.89 eV, and at 2.03 eV all of them do, a spread of 0.14 eV. By axis, it is first reached at 1.89 eV along a, 2.03 eV along b and 1.94 eV along c.", "Up to 9 eV, the mean ε₂, smoothed by 0.1 eV, has peaks of 11 at 2.7 eV, 9.2 at 3.8 eV and 6.4 at 7.0 eV.", "Light of 589 nm lies above the direct gap, so the index there is the real part of a complex one, which we haven't tested and which can change fast with the wavelength. The mean index rises by 0.5046 from 656 to 486 nm, for an Abbe number of 5.6, which doesn't count, since the crystal absorbs at or near those wavelengths.", "Sunlight (AM1.5G) offers 35.3 mA/cm² above the band gap of 1.33 eV, of which a film 500 nm thick on a mirror, with no reflection at its front, absorbs 16.6 by direct transitions. With only the radiative loss of a perfect absorber with that gap, a film's efficiency would be 15.5%. With so indirect a gap a real film also absorbs with a phonon's help, as silicon does, and could be far more efficient."]}, "run_times": {"this_property": ["HSE06 single point with band energies (9 atoms, 75 k-points, bands at 5 k-points): 53 s on 16 vCPUs (Intel Xeon).", "HSE06 single point (9 atoms, 75 k-points): 30 s on 16 vCPUs (Intel Xeon).", "r²SCAN+rVV10 single point with independent-particle optics (9 atoms, 120 k-points, 60-point k-mesh for the optics, 124 bands, k·p interpolation between the k-points): 87 s on 4 vCPUs (Intel Xeon).", "r²SCAN+rVV10 single point with independent-particle optics (9 atoms, 120 k-points, 1 k-point for the optics, 21 empty bands): 68 s on 4 vCPUs (Intel Xeon).", "Together these used 32 vCPU-minutes."]}}